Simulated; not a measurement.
{"formula": "Co2FeGa", "space_group": "Fm-3m", "property": "relaxed structure and ground state", "method": {"name": "r²SCAN", "program": "dft", "in_general": "The crystal is relaxed with density functional theory in a plane-wave PAW code, using r²SCAN, a meta-GGA functional, with spin. DFT starts from a learned potential's guess (PET-MAD or PET-OMat) where that lies near the starting structure, and from the starting structure too where the guess goes far. A few collinear magnetic orders are tried wherever a moment survives, and the relaxation keeps the starting symmetry unless such an order lowers it. All this is at 0 K, for perfectly ordered crystals, without zero-point energy, spin–orbit coupling, a Hubbard U or long-range dispersion forces.", "caveats": ["In our tests r²SCAN made most magnetic metals' net moments too large, a few by over half. A weak moment can be several times too large, and even a large one may not be real.", "r²SCAN puts the magnetic metals Cr, Fe and Co too low in energy beside many of their compounds, so one that has been made can seem unstable, most of all where that element is among its competing phases. In our tests, the formation energies of CoSb, Co₂P, Zr₂Co, HfCo₂, FeGe, FeSi and Cr₃Si lay about 0.1 to 0.2 eV per atom above measured ones, but those of Pt's alloys with Cr or Fe (CrPt₃, FePt, FePt₃ and Fe₃Pt) lay about as far below."]}, "notes": ["r²SCAN puts the magnetic metals Cr, Fe and Co too low in energy beside many of their compounds, so one that has been made can seem unstable, most of all where that element is among its competing phases. In our tests, the formation energies of CoSb, Co₂P, Zr₂Co, HfCo₂, FeGe, FeSi and Cr₃Si lay about 0.1 to 0.2 eV per atom above measured ones, but those of Pt's alloys with Cr or Fe (CrPt₃, FePt, FePt₃ and Fe₃Pt) lay about as far below.", "In our tests r²SCAN made most magnetic metals' net moments too large, a few by over half. A weak moment can be several times too large, and even a large one may not be real."], "structure": {"cell": {"a": 5.671}, "sites": [["Co", "8c", 0.25, 0.25, 0.25], ["Fe", "4a", 0, 0, 0], ["Ga", "4b", 0.5, 0.5, 0.5]], "relaxed_in": "r²SCAN", "starting_structure": "a measured one from the Crystallography Open Database", "before_relaxation": {"space_group": "Fm-3m", "cell": {"a": 5.737}, "sites": [["Co", "8c", 0.25, 0.25, 0.25], ["Fe", "4a", 0, 0, 0], ["Ga", "4b", 0.5, 0.5, 0.5]]}}, "values": {"volume_Å3_per_atom": 11.4, "density_g_per_cm3": 8.86, "formation_energy_eV_per_atom": -0.252, "cohesive_energy_eV_per_atom": 4.49, "band_gap_eV": 0.0, "magnetic_order": "ferromagnetic", "net_spin_moment_μB_per_formula_unit": 5.16, "largest_atomic_spin_moment_μB": 2.95}, "measured": ["Measured at an unlisted temperature: a = 5.737 Å (Buschow et al., Journal of Magnetism and Magnetic Materials 38, 1, 1983; COD 1524168). The relaxed volume is 3.4% smaller."], "notes_on_the_results": {"notes": ["Relaxed Co₂FeGa: space group Fm-3m, 4 atoms in the primitive cell, 11.40 Å³ per atom, 8.86 g/cm³", "Neighbours: Co has 4 Ga at 2.46 Å, 4 Fe at 2.46 Å and 6 Co at 2.84 Å. Fe has 8 Co at 2.46 Å and 6 Ga at 2.84 Å. Ga has 8 Co at 2.46 Å and 6 Fe at 2.84 Å.", "Formation energy: −0.252 eV per atom, from ferromagnetic fcc Co (space group Fm-3m, lower in r²SCAN than its usual form), ferromagnetic bcc Fe (space group Im-3m) and α-Ga (space group Cmce).", "Magnetism: ferromagnetic, with a net moment of 5.16 μB per formula unit (μ₀M = 1.319 T). The moments within atomic spheres, whose radii are about 0.4 of each atom's shortest bond and so grow with it, are Co 1.32, Fe 2.95, Ga −0.07 μB.", "This is the lowest state found from nine collinear starts. On the structure relaxed from parallel spins, rougher runs with fewer k-points give the states these energies in meV per Co or Fe atom, by the share of pairs that are opposed: parallel, 0; 1/4 of Co–Fe at 2.46 Å and 1/3 of Co–Co at 2.84 Å, +140; 1/4 of Co–Fe at 2.46 Å and half of Co–Co at 2.84 Å, +158. With each relaxed and with the full k-points, the best other state of short period lies 150 meV per Co or Fe atom higher. An order that turns over less often, as with two layers up and two down, or unevenly, as with one spin in four, lies closer to parallel spins, at +128 meV per Co or Fe atom with the full k-points, but isn't counted as the best other state. The list leaves out further states, from +243 up.", "Band gap (r²SCAN): none, so it is a metal. The density of states at the Fermi level, averaged over about 0.1 eV, is 0.34 per eV per atom. Its spin polarisation is 6%, in favour of the majority spin. It isn't a half-metal: the minority spin has a gap of 0.65 eV, but the Fermi level lies 0.25 eV below it."]}, "run_times": {"this_calculation": ["r²SCAN single point, 11 runs: from 3 s (4 atoms, 9×9×9 k-mesh, light settings) to 39 s (16 atoms, 216 k-points, spin-polarised, light settings) on 4 vCPUs, summing to 2.5 min.", "r²SCAN relaxation, 5 runs (spin-polarised): from 8 s (4 atoms, 9×9×9 k-mesh, 4 steps) to 18 s (8 atoms, 392 k-points, 6 steps) on 4 vCPUs, summing to 70 s.", "r²SCAN relaxation (16 atoms, 210 k-points, spin-polarised, 7 steps): 5 s on one H100 GPU.", "r²SCAN single point, 3 runs (spin-polarised, light settings): from 15 s (4 atoms, 9×9×9 k-mesh) to 1.9 min (8 atoms, 432 k-points) on 4 vCPUs, summing to 2.8 min.", "r²SCAN single point with band energies, 2 runs (4 atoms, 17×17×17 k-mesh, spin-polarised): 12 s (bands at 5 k-points) and 13 s (bands at 145 k-points) on 4 vCPUs.", "Together these used 28 vCPU-minutes and 5 s of an H100."]}}